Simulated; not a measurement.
{"formula": "CaCO3", "space_group": "Pnma", "property": "point defect", "of": {"defect": "Mg on Ca's site"}, "method": {"name": "r²SCAN supercell at one k-point, searched from several starting structures in PBEsol, corrected for its size, and set against HSE06's band edges", "program": "VASP 6.6.1, with our DFT code for the band edges and the permittivity, and pydefect 0.10.1 for the correction"}, "notes": ["Charges from +2 to −2 were calculated, in a supercell of 80 atoms whose images lie 9.9 Å apart. There, at one mean-value k-point, away from Γ, VASP relaxed 16 defect structures with PBEsol, and then, with r²SCAN, the best at each charge that the defect held. A relaxation stops, often at its first step in the second functional, once it is predicted to gain under 4 meV more in the first or 8 meV in the second, and that gain is counted. One that runs out of steps may have up to 50 meV left. The size correction (after Kumagai and Oba) uses a static permittivity of 6.9 to 12.1 by axis.", "An electron that might trap itself beside it wasn't sought. This Mg has its usual valence at a charge of 0, so at −2 the last electrons may be trapped on the host's atoms beside it. Only the nearest neighbours are listed, so longer bonds may be left out.", "The remaining notes are on the crystal's structure and ground state.", "The gap in r²SCAN is typically 20 to 30% too narrow, by our tests."], "caution": "Some of these results are doubtful; see the notes after them.", "structure": {"cell": {"a": 5.694, "b": 4.956, "c": 7.945}, "sites": [["Ca", "4c", 0.2404, 0.25, 0.0848], ["C", "4c", 0.0866, 0.25, 0.7377], ["O", "4c", 0.0972, 0.25, 0.5769], ["O", "8d", 0.0884, 0.0258, 0.8195]], "relaxed_in": "r²SCAN", "starting_structure": "a measured one from the Crystallography Open Database"}, "values": {"stable_charges": null, "transition_levels": null, "formation_energy_with_fermi_level_at_valence_band_top_eV": null, "formation_energy_with_fermi_level_in_mid_gap_eV": null}, "ground_state": {"method": "r²SCAN", "program": "our DFT code", "energy_above_hull_meV_per_atom": 0, "magnetic_order": "none"}, "notes_on_the_results": {"notes": ["The band edges are HSE06's, by our DFT code, 6.2 eV apart. Aligned by the mean electrostatic potential, HSE06's valence-band top lies 0.87 eV below r²SCAN's, and its conduction-band bottom 0.48 eV above r²SCAN's, whose gap is 4.86 eV with the supercell's settings. Unless it is said below, a deep level stays put while those edges move, so its depth changes by that edge's shift.", "The defect's levels aren't settled, since not every starting structure settled in the search for a distortion that traps a hole there.", "What follows is what came out all the same, and none of it is settled. As the Fermi level rises through the gap, the defect's charge goes from 0 to −2. (0/−2) lies 4.80 eV above the valence-band top and 1.42 eV below the conduction-band bottom. It takes more than one electron at once (negative U), and there the charge −1 lies 0.85 eV higher. But one of the defect's orbitals is on the border between those that move with their band edge and those that don't, which leaves its donor level (between 5.55 and 6.22 eV below the conduction-band bottom) unsettled.", "At a charge of 0, it has 8 O at 2.17 to 2.80 Å and 3 C at 2.83 to 2.94 Å, where Ca had 9 O at 2.40 to 2.65 Å and 3 C at 2.89 to 2.93 Å (of which 1 O is now 2.98 Å away). At a charge of −2, it has 5 O at 2.05 to 2.27 Å and 1 C at 2.54 Å, where Ca had 9 O at 2.40 to 2.65 Å and 3 C at 2.89 to 2.93 Å (of which 2 C are now 3.25 Å away and 4 O are now 2.89 to 2.97 Å away), and lies 0.5 Å off the site.", "Formation energy, not settled: 1.22 eV with the Fermi level in mid-gap (1.22 eV at the valence-band top and −1.62 eV at the conduction-band bottom), under the conditions of growth that favour the defect most, with chemical potentials, counted from the elements at 0 K, of −3.36 eV for Mg and −4.41 eV for Ca, in equilibrium with solid CaMg(CO₃)₂ from the Materials Project. Where the energy is below zero, the defect would form until it had moved the Fermi level.", "Not every starting structure settled in the search for a distortion that traps a hole at a charge of 0, so a lower state at a charge of +1 may have been missed.", "These further numbers aren't settled. At a charge of +1 the search for a trapped hole found one that is bound by 1.24 eV, but without the hole that structure relaxes in PBEsol to 0.12 eV below the counted one at 0. The distortion that traps the hole costs 1.30 eV, so that its light would peak at 3.67 eV."], "on_the_method": {"known_error": "This sort of defect wasn't checked systematically, but donors' levels deeper than 0.1 eV were 0.4 eV from measured ones on average, and anion vacancies' 0.6 eV; formation energies were 0.5 eV off for Schottky and Frenkel pairs, nearly all in halides, and a like calculation of neutral oxygen vacancies was 0.8 eV off."}}, "run_times": {"this_property": ["Our DFT code, r²SCAN single point (20 atoms, 54 k-points): 15 s on 4 vCPUs (Intel Xeon).", "Our DFT code, HSE06 single point with band energies (20 atoms, 24 k-points, bands at 1 k-point): 47 s on 16 vCPUs (Intel Xeon).", "Our DFT code, r²SCAN single point with band energies (20 atoms, 90 k-points, bands at 4 k-points): 27 s on 4 vCPUs (Intel Xeon).", "Our DFT code, r²SCAN DFPT Γ-point phonons, permittivity and Born charges with their ground state (20 atoms, 54 k-points, further k-points of its own for the field's response): 48 s on 16 vCPUs (Intel Xeon).", "pydefect, finite-size charge corrections, 26 runs: 2 to 6 s each on 4 vCPUs, summing to 86 s.", "Its runs, timed or not, include those on the perfect crystal, and any on an element, but not those behind its hull of competing phases."]}}